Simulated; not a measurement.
{"title": "Infrared bands before and after a step. Inhibitor's displacement, on α-cristobalite SiO₂(101) with 4.9 single silanols per nm²: first SiMe₃(NMe₂) binds at O–H and loses NMe₂ as HNMe₂; and in this step MgCp₂ displaces the grafted silyl group, which leaves with Cp", "sort": "inhibitor's displacement", "process": "Steps of this sort occur in area-selective deposition. These molecules and this surface are one of many combinations that were calculated for comparison, and need not be a working process.", "equation": "O–SiMe₃* + MgCp₂ → O–Mg(C₅H₅)* + Si(C₅H₅)Me₃", "notation": "A star marks what is bound to the surface. The atoms before a grafted atom count the surface's hydrogens that its ligands have taken, and it may be bonded to more. Me is methyl, NMe₂ is dimethylamido and Cp is cyclopentadienyl.", "surface": "α-cristobalite SiO₂(101) with 4.9 single silanols per nm², carrying the product of O–H* + SiMe₃(NMe₂) → O–SiMe₃* + HNMe₂. Its Si atom is bonded to one O of the face's own", "molecules": ["SiMe₃(NMe₂), (dimethylamino)trimethylsilane (DMATMS)", "MgCp₂, bis(cyclopentadienyl)magnesium"], "method": {"structures": "The slab was cut from the bulk crystal, with two sheets of tetrahedra. Its lowest layers are held at the bulk's places, and their cut bonds are capped with H. Its top was annealed with the learned potential PET-MAD-S 1.6, and r²SCAN+rVV10 then chose among several forms. The cell has r²SCAN+rVV10's own lattice constants. A learned potential (or in a few steps a rule) proposed the step's product, and r²SCAN+rVV10 in our DFT code relaxed it and the surface before the step. Lower forms may exist. The periodic cell is 12.86 by 12.86 Å at 99°, with about 10 Å of vacuum along z. For this record each method relaxed all but the 40 held atoms again, in that same cell, by our quasi-Newton optimiser on VASP's forces, to 0.015 eV/Å unless a doubt says otherwise.", "dft": "Plane-wave PAW DFT in VASP 6.6.1, with a cutoff of 520 eV, the Γ point alone, Gaussian smearing of 0.01 eV, a dipole correction, and no spin unless a note says so. A value is r²SCAN+rVV10's unless it names another method.", "vibrations": "Each method's force constants are from central differences of its forces, at ±0.03 Å, or ±0.015 Å for an H on C, N, O, F or another H. Only the atoms whose positions are listed move: the added and the reacting groups, some other groups whose bond to H the step stretches, shortens or turns, and some of the atoms that hold them. The others are held in place, and atoms that a translation of the slab relates share their constants.", "bands": "A band gathers nearby modes with one assignment, and gives their summed intensity and their mean wavenumber, weighted by the intensities of r²SCAN+rVV10's modes. Another method's modes, and those with every moving H replaced by D, are matched by overlap, and left out where that is poor. Modes under 300 cm⁻¹ aren't given, nor the slab's own, nor most that are dark because like groups move out of phase. A band's coupling is the kinetic energy that the held neighbours would have as free masses, as a share of its own. It's stated from 4%, where the band is less sure, and the band is left out from 8%, or from 30% for a ligand's own motion. Some that are given still lie among the slab's own phonons, and would mix with them.", "assignments": "Our code makes the assignments, by each bond's share of the potential energy and the bends' kinetic energies. Shares are rough for bends, and for bonds in a ring or a bridge, so a name with a share under half is unsure too. “On” lists a group's bonded neighbours, and a dash says nothing of a bond's order. Symmetric and antisymmetric compare a bridge's bonds to like atoms, and otherwise the like bonds of the atom that is named first. A skeletal bend changes the directions of the named atom's bonds to heavy atoms. Its share is scaled down above 1100 cm⁻¹, where such motion is mostly recoil. A group is called hydrogen-bonded if its H points towards a C, N, O or F within 2.2 Å, and weakly so within 2.6 Å. Those limits are 2.3 and 2.9 Å for a heavier chalcogen or halogen, and 1.8 and 2.05 Å for a hydride. A force constant is the Cartesian one between the bond's two atoms, along the bond, and not a valence one.", "intensities": "An intensity is the usual double-harmonic one, per mole of cells, for only the named directions of the field. The normal one is from the slope of the whole cell's dipole, so it includes the slab's screening, and is that for a field in the vacuum. That slope is found from the forces in fields of ±0.1 V/Å in PBEsol, and otherwise from the displacements. The in-plane one sums both directions, from PBEsol's Born charges by perturbation theory, with no dipole correction. These are rough on so few k-points, and what their sum misses zero by is taken off the slab's own heavy atoms. ", "anharmonicity": "“With anharmonicity” is an estimate for stretches of H, which takes each bond as a Morse oscillator whose exponent is from DFT's forces at ±0.06 Å, with one exponent for all of a carbon's H. It's rough for hydrogen-bonded groups."}, "known_errors": ["Against 27 measured bands of groups on oxides and nitrides, mostly as powders or films, r²SCAN+rVV10's wavenumbers (with anharmonicity for stretches of H, and otherwise harmonic) are a median 1.5% off, or 27 cm⁻¹, with 11 too high. 25 are within 6%, and the worst is 9% off. Of 24 differences of 20 cm⁻¹ or more between like bands, 19 have the right sign, and their median error is 60%. 2 more measured bands couldn't be matched with a calculated one. 1 hadn't finished, and couldn't turn the verdict. That missed our marks, which were a median of 2.5%, nine in ten within 6%, four signs in five, and differences to 50%.", "Intensities weren't checked on surfaces. In 21 measured bands of 8 small gases, r²SCAN+rVV10's are a median 18% off, and lie between 0.7 and 1.6 times the measured ones, which are themselves unsure by 10 to 20%.", "On 10 structures, letting one more shell of atoms move moved the bands above 1200 cm⁻¹ by a median of under 0.1% (at most 0.9%), and moved or split the lower ones by a median 0.7% (at most 7.4%). The former's intensities of over 10 km/mol changed by a median of under 1% (at most 87%).", "On 10 structures, a cutoff of 800 eV with finer grids (or on a metal a finer k-mesh and semicore shells) moved the bands above 1200 cm⁻¹ by a median 0.4% (at most 0.9%), and moved or split the lower ones by a median 0.2% (at most 2.1%). The former's intensities of over 10 km/mol changed by a median 3% (at most 25%).", "Wavenumbers are unscaled, and are for this one structure at rest, with its periodic images moving in phase. Overtones, Fermi resonances, line widths, temperature, other conformers and sites, and coupling to groups that are held are all left out."], "before_the_step": {"moving_atoms": "Si₄C₃H₁₁O₃", "modes_given": "33 of 63", "bands": [{"assignment": "O–H stretch of OH on Si", "at": "O105", "modes": 1, "harmonic_per_cm": {"r²SCAN+rVV10": 3783, "rev-vdW-DF2": 3653, "PBEsol": 3651}, "with_anharmonicity_per_cm": 3594, "harmonic_with_D_per_cm": 2755, "bond_Å": {"r²SCAN+rVV10": 0.963, "rev-vdW-DF2": 0.974, "PBEsol": 0.975}, "force_constant_eV_per_Å2": 48.9}, {"assignment": "O–H stretch of weakly hydrogen-bonded OH on Si", "at": "O104", "modes": 1, "harmonic_per_cm": {"r²SCAN+rVV10": 3760, "rev-vdW-DF2": 3618, "PBEsol": 3601}, "with_anharmonicity_per_cm": 3565, "harmonic_with_D_per_cm": 2739, "normal_intensity_km_per_mol": {"r²SCAN+rVV10": 1.7, "rev-vdW-DF2": 1.2, "PBEsol": 0.6}, "bond_Å": {"r²SCAN+rVV10": 0.964, "rev-vdW-DF2": 0.976, "PBEsol": 0.978}, "force_constant_eV_per_Å2": 48.9, "hydrogen_bond": "2.42 Å from H to O"}, {"assignment": "antisymmetric C–H stretch of CH₃ on Si", "at": "C113 C117 C121", "modes": 6, "harmonic_per_cm": {"r²SCAN+rVV10": 3094, "rev-vdW-DF2": 3010, "PBEsol": 3036}, "range_per_cm": [3089, 3098], "by_field_per_cm": {"normal": 3097, "in_plane": 3091}, "with_anharmonicity_per_cm": 2968, "harmonic_with_D_per_cm": 2288, "normal_intensity_km_per_mol": {"r²SCAN+rVV10": 16, "rev-vdW-DF2": 14, "PBEsol": 7.7}, "in_plane_intensity_km_per_mol": {"PBEsol": 15}, "bond_Å": {"r²SCAN+rVV10": 1.095, "rev-vdW-DF2": 1.103, "PBEsol": 1.104}, "force_constant_eV_per_Å2": 30.0}, {"assignment": "symmetric C–H stretch of CH₃ on Si", "at": "C113 C117 C121", "modes": 3, "harmonic_per_cm": {"r²SCAN+rVV10": 3008, "rev-vdW-DF2": 2931, "PBEsol": 2945}, "with_anharmonicity_per_cm": 2882, "harmonic_with_D_per_cm": 2162, "normal_intensity_km_per_mol": {"r²SCAN+rVV10": 2.2, "rev-vdW-DF2": 2.5, "PBEsol": 1.6}, "in_plane_intensity_km_per_mol": {"PBEsol": 6.9}, "bond_Å": {"r²SCAN+rVV10": 1.095, "rev-vdW-DF2": 1.103, "PBEsol": 1.104}, "force_constant_eV_per_Å2": 30.0}, {"assignment": "antisymmetric deformation of CH₃ on Si", "at": "C113 C117 C121", "modes": 6, "harmonic_per_cm": {"r²SCAN+rVV10": 1455, "rev-vdW-DF2": 1414, "PBEsol": 1388}, "range_per_cm": [1434, 1465], "by_field_per_cm": {"normal": 1460, "in_plane": 1449}, "harmonic_with_D_per_cm": 1049, "normal_intensity_km_per_mol": {"r²SCAN+rVV10": 9.0, "rev-vdW-DF2": 8.7, "PBEsol": 11}, "in_plane_intensity_km_per_mol": {"PBEsol": 6.4}}, {"assignment": "umbrella of CH₃ on Si", "at": "C113 C117 C121", "modes": 3, "harmonic_per_cm": {"r²SCAN+rVV10": 1272, "rev-vdW-DF2": 1243, "PBEsol": 1216}, "range_per_cm": [1268, 1279], "harmonic_with_D_per_cm": 1013, "in_plane_intensity_km_per_mol": {"PBEsol": 99}}, {"assignment": "antisymmetric Si–O stretch of O on two Si", "at": "O98", "modes": 1, "harmonic_per_cm": {"r²SCAN+rVV10": 1085, "rev-vdW-DF2": 1042, "PBEsol": 1055}, "harmonic_with_D_per_cm": 1085, "bond_Å": {"r²SCAN+rVV10": 1.626, "rev-vdW-DF2": 1.64, "PBEsol": 1.637}, "force_constant_eV_per_Å2": 25.6}, {"assignment": "Si–O stretch of OH on Si", "at": "O104 O105", "share_percent": 58, "mixed_with": "motion of the slab's own bonds (22%); bend of OH on Si (19%)", "modes": 2, "harmonic_per_cm": {"r²SCAN+rVV10": 971, "rev-vdW-DF2": 948, "PBEsol": 954}, "range_per_cm": [952, 979], "harmonic_with_D_per_cm": 939, "bond_Å": {"r²SCAN+rVV10": 1.624, "rev-vdW-DF2": 1.638, "PBEsol": 1.634}, "force_constant_eV_per_Å2": 27.3}, {"assignment": "bend of OH on Si", "at": "O104 O105", "share_percent": 43, "mixed_with": "Si–O stretch of OH on Si (32%)", "modes": 2, "harmonic_per_cm": {"r²SCAN+rVV10": 900, "rev-vdW-DF2": 879, "PBEsol": 885}, "range_per_cm": [889, 902], "by_field_per_cm": {"normal": 902, "in_plane": 897}}, {"assignment": "rock of CH₃ on Si", "at": "C113 C117 C121", "share_percent": 69, "modes": 3, "harmonic_per_cm": {"r²SCAN+rVV10": 857, "rev-vdW-DF2": 839, "PBEsol": 831}, "range_per_cm": [852, 876], "by_field_per_cm": {"normal": 875, "in_plane": 855}, "harmonic_with_D_per_cm": 751}, {"assignment": "rock of CH₃ on Si", "at": "C113 C117 C121", "share_percent": 58, "mixed_with": "antisymmetric Si–C stretch of CH₃ on Si (27%)", "modes": 2, "harmonic_per_cm": {"r²SCAN+rVV10": 763, "rev-vdW-DF2": 748, "PBEsol": 740}, "range_per_cm": [758, 767], "harmonic_with_D_per_cm": 621, "normal_intensity_km_per_mol": {"r²SCAN+rVV10": 0.0, "rev-vdW-DF2": 0.2, "PBEsol": 0.0}}, {"assignment": "antisymmetric Si–C stretch of CH₃ on Si", "at": "C113", "share_percent": 43, "mixed_with": "rock of CH₃ on Si (41%)", "coupling_percent": 6, "modes": 1, "harmonic_per_cm": {"r²SCAN+rVV10": 694, "rev-vdW-DF2": 678, "PBEsol": 670}, "harmonic_with_D_per_cm": 558, "normal_intensity_km_per_mol": {"r²SCAN+rVV10": 0.1, "rev-vdW-DF2": 0.1, "PBEsol": 0.3}, "bond_Å": {"r²SCAN+rVV10": 1.86, "rev-vdW-DF2": 1.871, "PBEsol": 1.865}, "force_constant_eV_per_Å2": 15.3}, {"assignment": "rock of CH₃ on Si", "at": "C113 C117 C121", "coupling_percent": 5, "modes": 1, "harmonic_per_cm": {"r²SCAN+rVV10": 665, "rev-vdW-DF2": 659, "PBEsol": 640}, "harmonic_with_D_per_cm": 501, "normal_intensity_km_per_mol": {"r²SCAN+rVV10": 0.1, "rev-vdW-DF2": 0.0, "PBEsol": 0.2}}, {"assignment": "symmetric Si–C stretch of CH₃ on Si", "at": "C113 C117 C121", "share_percent": 72, "mixed_with": "symmetric Si–O stretch of O on two Si (16%)", "coupling_percent": 10, "modes": 1, "harmonic_per_cm": {"r²SCAN+rVV10": 600, "rev-vdW-DF2": 579, "PBEsol": 586}, "harmonic_with_D_per_cm": 545, "bond_Å": {"r²SCAN+rVV10": 1.86, "rev-vdW-DF2": 1.871, "PBEsol": 1.864}, "force_constant_eV_per_Å2": 15.3}], "strongest_left_out_for_their_coupling": ["torsion of OH on Si", "Si–C stretch of CH₃ on Si", "skeletal bend at Si on three C and O"], "positions_Å": "Si74 1.16 10.62 11.11; Si81 5.05 12.25 11.53; Si82 1.31 15.45 11.51; O98 1.26 11.29 12.57; O104 4.90 11.53 12.97; O105 0.97 14.76 12.94; H108 4.86 10.57 12.97; H109 1.53 14.02 13.22; Si112 1.07 10.85 14.17; C113 1.94 12.16 15.15; H114 2.95 12.33 14.76; H115 1.40 13.11 15.16; H116 2.05 11.86 16.20; C117 -0.76 10.81 14.53; H118 -0.95 10.60 15.59; H119 -1.26 10.04 13.94; H120 -1.23 11.77 14.29; C121 1.83 9.18 14.43; H122 1.31 8.40 13.87; H123 1.79 8.90 15.49; H124 2.88 9.15 14.13"}, "after_the_step": {"moving_atoms": "MgSi₃C₅H₇O₃", "modes_given": "28 of 57", "bands": [{"assignment": "O–H stretch of OH on Mg and Si", "at": "O104", "modes": 1, "harmonic_per_cm": {"r²SCAN+rVV10": 3754, "rev-vdW-DF2": 3628, "PBEsol": 3640}, "with_anharmonicity_per_cm": 3566, "harmonic_with_D_per_cm": 2732, "bond_Å": {"r²SCAN+rVV10": 0.966, "rev-vdW-DF2": 0.976, "PBEsol": 0.976}, "force_constant_eV_per_Å2": 47.8}, {"assignment": "O–H stretch of hydrogen-bonded OH on Si", "at": "O105", "modes": 1, "harmonic_per_cm": {"r²SCAN+rVV10": 3556, "rev-vdW-DF2": 3381, "PBEsol": 3259}, "with_anharmonicity_per_cm": 3336, "harmonic_with_D_per_cm": 2592, "bond_Å": {"r²SCAN+rVV10": 0.975, "rev-vdW-DF2": 0.989, "PBEsol": 0.997}, "force_constant_eV_per_Å2": 44.2, "hydrogen_bond": "2.14 Å from H to O"}, {"assignment": "C–H stretch of CH on two C and Mg", "at": "C126 C127 C128 C129 C130", "modes": 5, "harmonic_per_cm": {"r²SCAN+rVV10": 3196, "rev-vdW-DF2": 3117, "PBEsol": 3129}, "range_per_cm": [3180, 3223], "with_anharmonicity_per_cm": 3071, "harmonic_with_D_per_cm": 2364, "normal_intensity_km_per_mol": {"r²SCAN+rVV10": 1.4, "rev-vdW-DF2": 1.1, "PBEsol": 0.8}, "in_plane_intensity_km_per_mol": {"PBEsol": 6.2}, "bond_Å": {"r²SCAN+rVV10": 1.082, "rev-vdW-DF2": 1.09, "PBEsol": 1.092}, "force_constant_eV_per_Å2": 33.2}, {"assignment": "C–C stretch of CH on two C and Mg", "at": "C127 C128 C129 C130", "share_percent": 71, "mixed_with": "bend of CH on two C and Mg (20%)", "modes": 2, "harmonic_per_cm": {"r²SCAN+rVV10": 1375, "rev-vdW-DF2": 1344, "PBEsol": 1358}, "harmonic_with_D_per_cm": 1345, "normal_intensity_km_per_mol": {"r²SCAN+rVV10": 0.1, "rev-vdW-DF2": 0.1, "PBEsol": 0.1}, "in_plane_intensity_km_per_mol": {"PBEsol": 0.3}, "bond_Å": {"r²SCAN+rVV10": 1.418, "rev-vdW-DF2": 1.424, "PBEsol": 1.422}, "force_constant_eV_per_Å2": 28.2}, {"assignment": "C–C stretch of CH on two C and Mg", "at": "C127 C128 C129 C130", "share_percent": 70, "modes": 1, "harmonic_per_cm": {"r²SCAN+rVV10": 1138, "rev-vdW-DF2": 1113, "PBEsol": 1125}, "harmonic_with_D_per_cm": 1081, "normal_intensity_km_per_mol": {"r²SCAN+rVV10": 0.1, "rev-vdW-DF2": 0.2, "PBEsol": 0.3}, "in_plane_intensity_km_per_mol": {"PBEsol": 0.6}, "bond_Å": {"r²SCAN+rVV10": 1.418, "rev-vdW-DF2": 1.424, "PBEsol": 1.422}, "force_constant_eV_per_Å2": 28.2}, {"assignment": "bend of CH on two C and Mg", "at": "C126 C127 C128 C129 C130", "share_percent": 78, "mixed_with": "C–C stretch of CH on two C and Mg (22%)", "modes": 2, "harmonic_per_cm": {"r²SCAN+rVV10": 1073, "rev-vdW-DF2": 1044, "PBEsol": 1038}, "range_per_cm": [1069, 1075], "normal_intensity_km_per_mol": {"r²SCAN+rVV10": 1.6, "rev-vdW-DF2": 1.9, "PBEsol": 0.6}, "in_plane_intensity_km_per_mol": {"PBEsol": 1.2}}, {"assignment": "Si–O stretch of O on Mg and Si", "at": "O98", "share_percent": 69, "modes": 1, "harmonic_per_cm": {"r²SCAN+rVV10": 1047, "rev-vdW-DF2": 1006, "PBEsol": 1007}, "harmonic_with_D_per_cm": 1044, "bond_Å": {"r²SCAN+rVV10": 1.588, "rev-vdW-DF2": 1.601, "PBEsol": 1.602}, "force_constant_eV_per_Å2": 32.7}, {"assignment": "bend of OH on Si", "at": "O105", "share_percent": 61, "mixed_with": "Si–O stretch of O on Mg and Si (16%)", "modes": 1, "harmonic_per_cm": {"r²SCAN+rVV10": 1034, "rev-vdW-DF2": 1034, "PBEsol": 1061}, "normal_intensity_km_per_mol": {"r²SCAN+rVV10": 1.2, "rev-vdW-DF2": 61, "PBEsol": 53}}, {"assignment": "bend of CH on two C and Mg", "at": "C126 C127 C128 C129 C130", "share_percent": 56, "mixed_with": "C–C stretch of CH on two C and Mg (32%)", "modes": 2, "harmonic_per_cm": {"r²SCAN+rVV10": 1023, "rev-vdW-DF2": 996, "PBEsol": 994}, "harmonic_with_D_per_cm": 778}, {"assignment": "bend of OH on Mg and Si", "at": "O104", "share_percent": 76, "modes": 1, "harmonic_per_cm": {"r²SCAN+rVV10": 994, "rev-vdW-DF2": 976, "PBEsol": 949}}, {"assignment": "Si–O stretch of OH on Si", "at": "O105", "modes": 1, "harmonic_per_cm": {"r²SCAN+rVV10": 921, "rev-vdW-DF2": 889, "PBEsol": 903}, "harmonic_with_D_per_cm": 924, "bond_Å": {"r²SCAN+rVV10": 1.629, "rev-vdW-DF2": 1.643, "PBEsol": 1.639}, "force_constant_eV_per_Å2": 26.2}, {"assignment": "bend of CH on two C and Mg", "at": "C126 C127 C128 C129 C130", "modes": 2, "harmonic_per_cm": {"r²SCAN+rVV10": 879, "rev-vdW-DF2": 850, "PBEsol": 852}, "range_per_cm": [878, 887]}, {"assignment": "skeletal bend at CH on two C and Mg", "at": "C126 C127 C128 C129", "share_percent": 54, "mixed_with": "bend of CH on two C and Mg (33%)", "modes": 2, "harmonic_per_cm": {"r²SCAN+rVV10": 865, "rev-vdW-DF2": 839, "PBEsol": 833}, "normal_intensity_km_per_mol": {"r²SCAN+rVV10": 0.1, "rev-vdW-DF2": 0.1, "PBEsol": 4.1}}, {"assignment": "Si–O stretch of OH on Mg and Si", "at": "O104", "modes": 1, "harmonic_per_cm": {"r²SCAN+rVV10": 855, "rev-vdW-DF2": 821, "PBEsol": 835}, "harmonic_with_D_per_cm": 863, "bond_Å": {"r²SCAN+rVV10": 1.667, "rev-vdW-DF2": 1.681, "PBEsol": 1.674}, "force_constant_eV_per_Å2": 20.6}, {"assignment": "bend of CH on two C and Mg", "at": "C126 C127 C128 C129 C130", "modes": 3, "harmonic_per_cm": {"r²SCAN+rVV10": 787, "rev-vdW-DF2": 759, "PBEsol": 761}, "range_per_cm": [762, 795], "by_field_per_cm": {"normal": 794, "in_plane": 773}, "harmonic_with_D_per_cm": 612}, {"assignment": "skeletal bend at CH on two C and Mg", "at": "C126 C127 C128 C129", "modes": 2, "harmonic_per_cm": {"r²SCAN+rVV10": 648, "rev-vdW-DF2": 623, "PBEsol": 629}, "normal_intensity_km_per_mol": {"r²SCAN+rVV10": 0.4, "rev-vdW-DF2": 0.3, "PBEsol": 0.4}, "in_plane_intensity_km_per_mol": {"PBEsol": 0.3}}], "strongest_left_out_for_their_coupling": ["bend of OH on Mg and Si", "symmetric Mg–C stretch of CH on two C and Mg", "torsion of OH on Si", "Mg–O stretch of OH on Mg and Si"], "positions_Å": "Si74 1.23 10.73 11.16; Si81 4.99 12.34 11.44; Si82 1.26 15.38 11.47; O98 1.54 11.49 12.51; O104 4.64 11.67 12.93; O105 0.96 14.54 12.83; H108 5.37 11.28 13.42; H109 1.15 13.58 12.79; Mg125 2.86 11.04 13.80; C126 2.23 11.14 16.03; C127 3.65 11.18 16.00; C128 4.11 9.95 15.46; C129 2.98 9.15 15.14; C130 1.82 9.88 15.51; H131 1.57 11.91 16.40; H132 4.26 11.99 16.36; H133 5.14 9.66 15.34; H134 3.01 8.16 14.72; H135 0.80 9.54 15.39"}, "difference_spectrum": {"about": "r²SCAN+rVV10's harmonic spectrum of the moving groups alone, after the step less before, for a field along the normal, with Gaussian lines 20 cm⁻¹ wide at half height. These are its largest peaks above 1110 cm⁻¹ that come from the bands given, each as the km/mol of one line of the same height. A band that only shifts makes a loss beside a gain, though one of the two can be too low or too weak to be listed. Gases aren't included. Nor are any groups that were held, whose intensities can change by as much or more, as an adsorbate screens or turns them.", "peaks": [{"per_cm": 3783, "mostly": "O–H stretch of OH on Si"}, {"per_cm": 3754, "mostly": "O–H stretch of OH on Mg and Si"}, {"per_cm": 3556, "mostly": "O–H stretch of hydrogen-bonded OH on Si"}, {"per_cm": 3097, "loss": 16, "mostly": "antisymmetric C–H stretch of CH₃ on Si"}, {"per_cm": 3010, "loss": 2.1, "mostly": "symmetric C–H stretch of CH₃ on Si"}, {"per_cm": 1464, "mostly": "antisymmetric deformation of CH₃ on Si"}, {"per_cm": 1274, "mostly": "umbrella of CH₃ on Si"}], "held_groups": "By PBEsol's forces in fields of ±0.1 V/Å, and with each bond as a local mode, the held bonds' stretches' summed normal intensity goes from 32 to 25 km/mol for 5 O–H."}, "run_times": ["r²SCAN+rVV10 relaxation in VASP, after a rough warm-up in PBEsol, 2 runs (122 to 124 atoms): 1,143 to 1,504 s each on 32 vCPUs (AMD EPYC).", "r²SCAN+rVV10 force constants and dipole derivatives by finite differences in VASP, after a rough warm-up in PBEsol, 15 runs (122 to 124 atoms): 1,273 to 6,281 s each on 32 vCPUs (AMD EPYC, Intel Xeon).", "rev-vdW-DF2 relaxation in VASP, after a rough warm-up in PBEsol, 2 runs (122 to 124 atoms): 1,620 to 2,932 s each on 16 vCPUs (AMD EPYC).", "rev-vdW-DF2 force constants and dipole derivatives by finite differences in VASP, after a rough warm-up in PBEsol, 11 runs (122 to 124 atoms): 945 to 9,622 s each on 16 vCPUs (AMD EPYC, Intel Xeon).", "PBEsol relaxation in VASP, after a rough warm-up in PBEsol, 2 runs (122 to 124 atoms): 1,532 to 1,917 s each on 16 vCPUs (AMD EPYC).", "PBEsol force constants and dipole derivatives by finite differences in VASP, after a rough warm-up in PBEsol, 11 runs (122 to 124 atoms): 412 to 4,088 s each on 16 vCPUs (AMD EPYC, Intel Xeon).", "PBEsol Born charges by perturbation theory in VASP, after a rough warm-up in PBEsol, 2 runs (122 to 124 atoms): 3,126 to 3,467 s each on 16 vCPUs (AMD EPYC, Intel Xeon).", "PBEsol forces in two fields along the normal in VASP, after a rough warm-up in PBEsol, 2 runs (122 to 124 atoms): 406 to 426 s each on 16 vCPUs (AMD EPYC)."]}